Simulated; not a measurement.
{"formula": "CaLa3Pt3", "space_group": "R-3", "property": "relaxed structure and formation energy", "method": {"name": "r²SCAN", "program": "our DFT code", "known_error": "On alloys and other crystals with few anions or none in our tests, it missed measured formation enthalpies by 0.05 eV per atom and volumes by 1.5% on average. Its competing phases and elements may have used any of our builds. Put on one zero, their energies agreed within 0.13 meV per atom in nine of ten, but about one magnetic run in fifty ended in another state."}, "notes": ["A learned potential took the relaxation's first steps, and DFT finished it. No distortion of lower symmetry was looked for, except any that an order of spins or orbitals brings, so the crystal may be unstable against one.", "The values with spin–orbit coupling rest on a further run, with no atom moved. All the others leave it out. In our tests on six compounds, our DFT code and VASP differed by 0.01 eV per atom on average in the coupling's effect on the formation energy.", "The hull is built from a list of measured and predicted phases of these elements, in the same method. Most of those were relaxed by a learned potential and then loosely by DFT, which in a few left the potential's cell as it was.", "In our tests the cohesive energies of 22 transition metals missed by 0.4 eV per atom on average, and a compound carries its elements' errors in proportion.", "The states at the Fermi level are averaged over about 0.1 eV.", "The formation energy is relative to fcc Ca, double hcp La and fcc Pt.", "Our list of phases has no other structure of this formula, so none was compared."], "values": {"formation_energy_eV_per_atom": -1.067, "energy_above_hull_meV_per_atom": 41, "cohesive_energy_eV_per_atom": 5.48, "band_gap_eV": 0.0, "states_at_fermi_level_per_eV_per_atom": 0.71, "unenhanced_sommerfeld_coefficient_mJ_per_K2_per_mol_of_atoms": 1.67, "density_g_per_cm3": 8.64, "volume_Å3_per_atom": 28.59, "magnetic_order": "none", "formation_energy_with_spin_orbit_eV_per_atom": -1.031, "band_gap_with_spin_orbit_eV": 0.0, "states_at_fermi_level_with_spin_orbit_per_eV_per_atom": 0.68, "dimensions_of_bonding": 3, "is_polar": false, "nearest_neighbours_Å": {"La–Pt": 2.92, "Ca–Pt": 2.95}, "neighbours": {"Ca": "6 Pt (3 at 2.95 and 3 at 3.16 Å) and 6 La (3 at 3.63 and 3 at 3.70 Å)", "La": "5 Pt at 2.92 to 3.15 Å, 2 Ca at 3.63 and 3.70 Å and 3 La (1 at 3.75 and 2 at 3.95 Å)", "Pt": "5 La at 2.92 to 3.15 Å, 2 Ca at 2.95 and 3.16 Å and 1 Pt at 3.27 Å"}, "lowest_mixture_of_other_formulas": [{"formula": "LaPt", "space_group": "Cmcm", "share_of_atoms": 0.5, "formation_energy_eV_per_atom": -1.273, "structure_is_from": "the Materials Project"}, {"formula": "La4Pt3", "space_group": "R-3c", "share_of_atoms": 0.25, "formation_energy_eV_per_atom": -1.126, "structure_is_from": "Alexandria"}, {"formula": "Ca4LaPt2", "space_group": "C2/c", "share_of_atoms": 0.25, "formation_energy_eV_per_atom": -0.759, "structure_is_from": "our own calculations"}], "energy_above_that_mixture_meV_per_atom": 41}, "structure": {"cell": {"a": 8.94, "c": 17.35}, "sites": [["Ca", "6c", 0, 0, 0.1741], ["La", "18f", 0.0172, 0.2882, 0.5979], ["Pt", "18f", 0.0085, 0.3779, 0.432]], "relaxed_in": "r²SCAN", "before_relaxation": {"source": "a calculated one from the Alexandria database", "space_group": "R-3", "cell": {"a": 8.957, "c": 17.412}, "sites": [["Ca", "6c", 0, 0, 0.1729], ["La", "18f", 0.0159, 0.2856, 0.5971], ["Pt", "18f", 0.0084, 0.3779, 0.4311]]}}, "notes_on_the_results": {"notes": ["No lower state came from starting with parallel or opposed spins."]}, "run_times": {"relaxation_and_ground_state": ["The learned potential PET-MAD, first guess at the structure, which DFT may not use (14 atoms): 17 s on 4 vCPUs (Intel Xeon).", "Our DFT code, r²SCAN single point, 3 runs (14 atoms): from 20 s (80 k-points, light settings) to 40 s (3×3×3 k-mesh, spin-polarised) on 4 vCPUs (Intel Xeon), summing to 81 s.", "Our DFT code, r²SCAN single point, 9 runs: from 7 s to 57 s (both of those: 14 atoms, 80 k-points, spin-polarised, light settings) on 16 vCPUs, summing to 3.5 min.", "Our DFT code, r²SCAN relaxation (14 atoms, 5×5×5 k-mesh, 5 steps): 23 s on 16 vCPUs (Intel Xeon).", "Our DFT code, r²SCAN single point with band energies (14 atoms, 5×5×5 k-mesh, bands at 112 k-points): 67 s on 16 vCPUs (Intel Xeon).", "Our DFT code, r²SCAN single point with density of states (14 atoms, 50 k-points, 400-point k-mesh for the density of states): 11 s on 16 vCPUs (AMD EPYC).", "Our DFT code, r²SCAN+SOC single point with density of states (14 atoms, 50 k-points, 400-point k-mesh for the density of states): 92 s on 16 vCPUs (Intel Xeon).", "Together these used 1.9 vCPU-hours."]}}